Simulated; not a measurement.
{"step": "(CH3)2NNH2* → N(CH3)2* + NH2*", "covered_by": "(Cp)*, 4 in the cell, or 2.3 a nm²", "abbreviations": {"Cp": "cyclopentadienyl, C5H5"}, "face": "Mo(110)", "about": "Part of a network of reactions for the thermal atomic layer deposition of Mo on itself. The slab was cut from the crystal at rev-vdW-DF2's lattice (a = 3.149 Å), and is 6.7 Å thick, with its lowest 50% of atoms held. In rev-vdW-DF2's tests of this slab with Cl, CO and an adatom, a finer k-mesh than the energies' moved an energy of adsorption by up to 0.03 eV (1.5%), a wider cell (where the site was the same) by 0.02 eV (0.8%), and more held layers by 0.02 eV (0.9%), where the percentages are of those energies' mean size. ", "method": "Plane-wave PAW DFT in our DFT code. rev-vdW-DF2 made the structures and vibrations, from starts that learned potentials proposed, and r²SCAN+rVV10, optB88-vdW and RPBE are single points on those structures. optB88-vdW is close kin to rev-vdW-DF2, so their agreement shows little. RPBE has no dispersion, so it binds large fragments too weakly, to the slab and to each other. A star marks what is adsorbed. Energies are electronic, with no zero-point energy unless they say so. PET-MAD ran with D3 dispersion. The slab is Mo100, with its lowest 50 atoms held, in a cell of 1.75 nm² by 25 Å, with a dipole correction. Its k-mesh is 2×2 shifted for structures and 3×3 for energies, which are extrapolated from a Gaussian smearing of 0.2 eV. Each energy had a search for lower electronic states. rev-vdW-DF2's also tested for a magnet, and the other methods have spin only where it found one. In a bond or a structure the slab's atoms are marked (s) and the layer's (l), and z is from the slab's highest atom under the layer alone. Atoms count as bonded within 1.22 times the sum of their covalent radii plus 0.1 Å, and hollows of different stacking aren't told apart. Wavenumbers are with the slab held still, so by the reduced mass the stretch of a bond to one of its atoms is too low, by up to about half where that atom is much the lighter. The layer is held still too, so the stretch of a heavy atom's bond to one of its light atoms can be several times too low. The layer's copies are spectators, and whatever the equation names is added to them. Every structure has that same count, which stay whole on the slab but are arranged anew, and its energy is taken against the layer alone, as its own search arranged it, which needn't be the lowest way. What is added can squeeze the spectators into the rest of a small cell, which can cost more than on a wide face at this coverage. Only a metal atom that is added, bare or in a complex, may bond to spectators, and not if one of its ligands is their like. Any other bond to one counts as another species, and so as another step. Whether such a layer would form, or last at a process's temperature, isn't tested here. Each reactant and product is at its lowest found, in a cell of its own with the whole layer.", "the_layer_alone_in_rev-vdW-DF2": {"copies_by_their_bonds": {"C to 1 Mo; C to 2 Mo (×4)": 4}}, "search": "The learned potential PET-MAD began 18 scans and 40 guesses with the bonds half made, tried tops in 112 further arrangements of the spectators, and refined the lowest. DFT tried 3 of its lowest paths, and a lower one may exist. Moves between sites, of the spectators too, are taken to be faster than the step.", "known_errors": ["Against 15 barriers of small molecules on Ru, Rh, Ir and NiAl, derived from measurements (three are those of functionals that match molecular beams, one of them RPBE), the mean absolute error was 0.41 eV (46% of the mean size) in rev-vdW-DF2, 0.50 (55%) in r²SCAN+rVV10, 0.35 (39%) in optB88-vdW and 0.16 (18%) in RPBE. On average rev-vdW-DF2 put the 7 from the gas 0.56 eV (77%) too low, the 5 splittings on the surface 0.29 eV (31%) too low and the 3 recombinations 0.28 eV (22%) too high. In rev-vdW-DF2, 29 differences between them of over 0.2 eV (0.87 on average) were 58% off, and 86% had the right sign. So rev-vdW-DF2 missed our pass mark (0.2 eV and 25%, with differences under 50% off and 85% right in sign). RPBE met it. Trends between faces are barely tested. No measured case had a halogen, a precursor or a large ligand, or was on Mo or a silicide.", "That check is of clean faces. Among spectators only two values were checked, water's binding among O on Ru and CO's barrier to burning among O on Rh (with 0.44 of a layer, against the measured 0.5), and the mean absolute error was 0.18 eV (20% of the mean size) in rev-vdW-DF2, 0.33 (37%) in r²SCAN+rVV10, 0.18 (21%) in optB88-vdW and 0.27 (30%) in RPBE. These are too few for a pass.", "A lower arrangement may exist. A fragment that is no step's reactant has seldom had such a start.", "Of 161 random states and tops on covered faces, a search twice as long from another seed found one lower by over 0.1 eV for 29 (18%), by 1.12 eV at most, and only a higher one for 25. It found one for 1 of the 2 that had none.", "In 14 random cases with no spin in the narrower cells, VASP's r²SCAN+rVV10 gave the saddles' heights over their two ends within 0.008 eV of this program's on average (1.0% of their mean size), and 0.04 eV at worst."], "outcome": "The top is a saddle that was converged on DFT's forces, with a negative curvature along its mode. DFT relaxations from its two sides gave the structures before and after it. Those could stop at 0.05 eV/Å, so either may be a shelf and no true minimum.", "top_above_the_reactants_eV": {"covered": {"rev-vdW-DF2": 0.18, "r²SCAN+rVV10": 0.3, "optB88-vdW": 0.19, "RPBE": 0.32, "range": "0.14 eV, 57% of their mean size (0.12 eV without RPBE)"}, "clean": {"rev-vdW-DF2": 0.34, "r²SCAN+rVV10": 0.45, "optB88-vdW": 0.29, "RPBE": 0.32}}, "top_above_the_free_molecule_eV": {"covered": {"rev-vdW-DF2": -0.93, "r²SCAN+rVV10": -0.95, "optB88-vdW": -1.03, "RPBE": 0.76, "range": "1.79 eV, 195% of their mean size (0.10 eV without RPBE)", "signs": "differ, but only by RPBE's"}, "clean": {"rev-vdW-DF2": -1.44, "r²SCAN+rVV10": -1.52, "optB88-vdW": -1.51, "RPBE": -0.29}}, "rise_of_the_top_from_the_clean_face_eV": {"rev-vdW-DF2": 0.51, "r²SCAN+rVV10": 0.57, "optB88-vdW": 0.48, "RPBE": 1.05, "range": "0.57 eV, 87% of their mean size (0.09 eV without RPBE)", "signs": "agree"}, "rates": {"about": "By transition-state theory, at kT/h over the highest in free energy of the top and the two sides, with no tunnelling, diffusion or count of equivalent paths. Where two fragments meet, a constant is per site, and is to be multiplied by both coverages. The adsorbate's atoms vibrate harmonically on a rigid slab, with imaginary modes and those under 50 cm⁻¹ raised to that, which understates the entropy of what is loosely bound. They leave out the layer's own vibrations and the entropy of its arrangements. The products apart have no energy here, so no rise to them is counted.", "°C": [200, 300, 400], "forward": {"rev-vdW-DF2_zero_point_change_to_the_top_eV": -0.1, "rev-vdW-DF2_prefactor_over_the_top_at_300_°C_per_s": "1.0e+13", "log10_rate_constant_per_s": {"rev-vdW-DF2": [12.0, 12.3, 12.4], "r²SCAN+rVV10": [10.7, 11.2, 11.5], "optB88-vdW": [11.9, 12.2, 12.4], "RPBE": [10.5, 11.0, 11.4], "range": [1.5, 1.3, 1.0], "range_without_RPBE": [1.3, 1.1, 0.9]}}, "from_the_gas": {"about": "Of an ideal gas that is trapped at every collision, and then either leaves or takes this step, on 15 sites a nm². It assumes a free way to where the path begins, which may be a ready hole in the layer, so the real chance may be orders of magnitude lower.", "collisions_per_site_and_s_at_10_Pa": [10000.0, 9500.0, 8700.0], "log10_chance_per_collision_if_the_way_in_is_free": {"rev-vdW-DF2": [0.0, 0.0, 0.0], "r²SCAN+rVV10": [0.0, 0.0, 0.0], "optB88-vdW": [0.0, 0.0, 0.0], "RPBE": [-12.9, -11.4, -10.4], "range": [12.9, 11.4, 10.4], "range_without_RPBE": [0.0, 0.0, 0.0]}}}, "in_rev-vdW-DF2": {"apart": {"(CH3)2NNH2*": "N to 1 Mo (×2)", "NH2*": "N to 2 Mo"}, "along_the_path": {"before": {"eV_against_the_top_on_the_structures_mesh": -0.21, "parting_N5–N10_Å": 1.49, "bonded": "N to 1 Mo (×2)"}, "top": {"eV_against_the_top_on_the_structures_mesh": 0.0, "parting_N5–N10_Å": 1.78, "bonded": "N to 1 Mo (×2)"}, "after": {"eV_against_the_top_on_the_structures_mesh": -2.68, "parting_N5–N10_Å": 3.02, "bonded": "N to 2 Mo (×2)"}}, "at_the_top": {"bonds_to_the_slab_Å": {"N5–Mo(s)": [2.29], "N10–Mo(s)": [2.14]}, "own_bonds_Å": {"C1–N5": 1.47, "N5–C6": 1.47, "N5–N10": 1.78}, "bader_charge_e": -0.23, "bader_charges_e": {"C1": 0.3, "N5": -0.77, "C6": 0.29, "N10": -0.84}, "work_function_eV": {"the_layer_alone": 3.47, "with_it": 3.21}, "wavenumbers_cm-1": "538i 83 120 124 185 208 274 290 323 353 445 471 496 855 865 922 987 1056 1108 1141 1171 1360 1378 1399 1407 1420 1433 1450 2856 2866 2917 2938 2979 2998 3282 3385", "to_the_nearest_spectators_Å": ["H11–H(l) 2.04", "H9–H(l) 2.07", "H2–H(l) 2.45"], "structure_Å": "C1 0.00 0.00 2.98; H2 0.46 -0.83 2.41; H3 0.43 0.04 4.00; H4 -1.08 -0.20 3.05; N5 0.22 1.26 2.26; C6 -0.10 2.40 3.12; H7 0.45 2.34 4.08; H8 0.13 3.34 2.59; H9 -1.18 2.39 3.35; N10 1.98 1.33 2.05; H11 2.24 2.16 2.60; H12 2.30 0.50 2.57; Mo(s) -0.33 1.34 0.03; Mo(s) 2.43 1.26 -0.04; H(l) 2.89 4.09 2.44; H(l) -2.81 1.21 2.91; H(l) -0.58 -3.05 2.44"}}, "notes": ["Some of the clean face's values are from a cell of another width.", "In RPBE the reactant lies above the free molecule at this structure, so barriers and rates from that state mean little there."], "doubts": ["The barrier to getting through the layer from the gas has no estimate here, and may be what limits this step."], "run_times": ["a search for a fragment's layers with the learned potential PET-MAD (190 atoms): 2,971 s on 16 vCPUs (AMD EPYC).", "anneals by molecular dynamics, and relaxations with a learned potential, and not DFT (140 atoms): 164 s on one shared H100.", "relaxations with a learned potential, and not DFT (140 atoms): 1 s on one shared H100.", "rev-vdW-DF2 relaxation of a slab in our DFT code, 4 runs (140 atoms): 162 to 389 s each on 16 vCPUs (AMD EPYC).", "rev-vdW-DF2 single point on a slab in our DFT code, with a search for lower electronic states, 3 runs (140 to 152 atoms): 88 to 690 s each on 16 vCPUs (AMD EPYC).", "a search for a fragment's poses with the learned potential PET-MAD (112 atoms): 461 s on 16 vCPUs (AMD EPYC).", "a search for a step's saddles with the learned potential PET-MAD, 2 runs (112 to 152 atoms): 1,146 to 2,365 s each on 16 vCPUs (AMD EPYC, Intel Xeon).", "a search for a fragment's poses among spectators with the learned potential PET-MAD (152 atoms): 526 s on 16 vCPUs (AMD EPYC).", "rev-vdW-DF2 search for a saddle and its ends in our DFT code, with the learned potential PET-MAD choosing the steps (152 atoms): 2,652 s on 16 vCPUs (Intel Xeon).", "r²SCAN+rVV10 single point on a slab in our DFT code, with a search for lower electronic states, 2 runs (140 to 152 atoms): 282 to 330 s each on 16 vCPUs (AMD EPYC).", "optB88-vdW single point on a slab in our DFT code, with a search for lower electronic states, 2 runs (140 to 152 atoms): 108 to 179 s each on 16 vCPUs (AMD EPYC, Intel Xeon).", "RPBE single point on a slab in our DFT code, with a search for lower electronic states, 2 runs (140 to 152 atoms): 78 to 95 s each on 16 vCPUs (AMD EPYC).", "rev-vdW-DF2 force constants of an adsorbate by finite differences in our DFT code, 2 runs (152 atoms): 3,292 to 3,430 s each on 16 vCPUs (Intel Xeon)."]}